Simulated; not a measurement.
{"property": "capture of carriers at a defect's level", "host": "β-Si₃N₄", "formula": "Si3N4", "space_group": "P6_3/m", "defect": "Ti on a site of Si next to a vacancy of N", "symbol": "Ti_Si–v_N", "level": "(-2/-3)", "lies_on": "site 2 of N's 2 kinds (3 Si at a mean 1.74 Å in the crystal)", "series": ["Capture at the levels of Ti_Si–v_N in β-Si₃N₄", "Capture at the (-2/-3) level of Ti_Si in β-Si₃N₄, alone and with a neighbouring defect", "Capture at the (-2/-3) level of v_N in β-Si₃N₄, alone and with a neighbouring defect"], "method": "Every value is calculated by DFT, and not measured, in our plane-wave PAW DFT code. Each is under its method's name: the screened hybrid HSE06; DD-r²SCAN, which is r²SCAN with a share of 1/ε∞ = 0.248 of unscreened exact exchange; the middle-range hybrid HISS; or plain r²SCAN, whose gap is too narrow. The cell has 168 sites, on r²SCAN's lattice, with one mean-value k-point and smooth cutoffs centred on 480 eV (HSE06 and HISS) and 510 eV (DD-r²SCAN and r²SCAN). Each charge's start came from a search of many sites, shapes and spins in r²SCAN and HSE06, on an earlier build. HSE06 relaxed those starts. To find two states that a downhill path joins, one charge's structure is then given the other charge and relaxed. Each method relaxed both states at those spins, and followed each along the line through the minima, with closed shells kept unpolarised. Lower electronic states were searched for at both minima's structures, and not at the other points. The points take a looser SCF tolerance than the default, which moved a test's energy by under 0.2 meV. Where the carrier leaves its orbital on the defect, the difference of the two curves is extended as a straight line. Levels have Kumagai and Oba's correction (Phys. Rev. B 89, 195205), and count from that method's own band edges. The ions beyond the cell are added, as a second vibration that a point charge displaces, to the relaxation energies, Huang–Rhys factors, light, barriers and cross-sections. Cross-sections follow Alkauskas, Yan and Van de Walle (Phys. Rev. B 90, 075202), on each method's anharmonic curves. All take HSE06's electron–phonon coupling with the bands within 26 meV of the edge, uncorrected for the cell's charge, and a point charge's Sommerfeld factor at HSE06's harmonic mean mass. That analysis is by our own code. There is no spin–orbit coupling, dispersion term, vibrational entropy or narrowing of the gap by vibrations.", "lab_check": {"result": "This kind missed most of the marks that were set before it was compared with measurements. Only its levels passed. The figures are HSE06's, mostly for Si, Ge and GaN, and no gate oxide or silicon nitride was checked.", "levels": "Passed in HSE06 and DD-r²SCAN, and missed in the other two. 55 of 57 were found, and missed by 0.13 eV on average (10% of the gap), and by up to 0.67. DD-r²SCAN's missed by 0.13, HISS's by 0.18 and r²SCAN's by 0.28. Differences within a host missed by 0.14 eV, which is 90% of their mean size, though those over 0.2 eV had the right sign in 93% of pairs. The only three in oxides (Ga₂O₃ and ZnO) were all about 0.4 eV too shallow (34 to 71% of their depth). HSE06's gaps of GaN and AlN are 8% too narrow, and the other hybrids' 5 to 16% too wide. Oxides' gaps may be further off.", "relaxation_energies": "Missed. 20 were too large by 0.17 eV on average (53% of the measured mean), as an offset and not a factor, and the other hybrids' were larger still. In GaN about 0.07 eV of that comes from how the measured ones are defined. Changes within a host were good to 28%, and those over 0.1 eV had the right sign in 96% of pairs. Ten phonon energies were 37% too low, largely as they leave out the ions beyond the cell.", "light": "Missed. All 16 energies were too low, by 0.45 eV on average (17%; DD-r²SCAN's missed by 12% and HISS's by 11%) and by up to 1.3 in ZnO, though changes over 0.2 eV within a host all had the right sign. Ten widths in GaN were within 11% on average, but their order was unreliable.", "cross_sections": "Missed badly. 30 of 44 got a value. The 16 that release under three times their relaxation energy were off by a median factor of 10, and by up to 10⁵. The other 14 were off by a median factor of about 6,000, and by up to 10¹⁰ or more, nearly all too low, as were all 7 at attractive centres.", "barriers": "Missed. The cross-sections' own had a value for only 11, which missed by 0.02 eV on average, or as much as their size. Of the 16 classical barriers on the curves, 8 were under 0.1 eV, and the rest were 0.12 to 2.3 eV. So a high barrier or a small cross-section here doesn't show that the real capture is slow."}, "known_error": "A random sample, of 69 levels of 25 defects, was repeated in HSE06 in a cell about twice as large, at one k-point. In gaps over 2 eV the levels moved by 0.3% of the gap on average, the relaxation energies by 1.5% of their mean and the barriers by 5% of theirs. In narrower gaps those were 1.3%, 7% and 27%, the last mostly in a few cases. Cross-sections typically moved under twofold, but at worst by over 10⁵ (in Ge). By the later, fuller set of those repeats, about one in nine distances between the minima, and one in seven Huang–Rhys factors, moved by 10% or more. Searching 26 crossings in all coordinates changed their barriers by about 20% of their mean, and lowered 5 by over 0.1 eV. In a small cell, VASP's HSE06 repeated 172 sums of the two relaxation energies to 0.3% of their mean in the wider gaps, and to 0.5% in the narrower. In one more it ended in another electronic state, and was 55% higher. A barrier that rests on an extended curve is rough. Searching 61 defects again, with three times the random moves, found a lower state at 7 of their 183 stable charges (4%).", "definitions": "Q is the mass-weighted distance along the straight line from the higher charge's minimum (x = 0) to the lower's (x = 1). A charge's relaxation energy is its energy at the other's structure above its own minimum. Its phonon energy is from the cell's curvature along Q about that minimum, and its Huang–Rhys factor counts the phonons in its relaxation. A barrier on the curves is the least classical energy at which the two states meet, with the carrier at its band's edge. Tunnelling or a crossing off the line can make a real activation energy far lower, and a repulsive centre's field adds to it. Marcus's is (released − λ)²/4λ, for the mean relaxation energy λ, where the two are within twofold. A capture is inverted if it releases more than the final charge's relaxation energy. Light's energies are vertical ones, between the level and that band's edge. They're given where they lie in the gap and both charges keep the carrier on the defect, and don't show that it glows. A width is at half height, for a Gaussian. It takes one vibration along the line for all those in the cell, and so is narrower than they would give wherever soft and stiff ones both take part. A cross-section is for direct capture by many phonons alone, into one final structure, and is the coefficient over √(3kT/m), with the density-of-states mass. It leaves out capture through excited or hydrogen-like states, other vibrations, Auger capture and light, so a real one can be far larger. The carrier is taken to be in its band, though many oxides trap holes by themselves. A host's atom between the sites, with an empty site beside it, has sometimes just swung aside by about 1 Å, with its bonds whole. A small v is a vacancy.", "notes_with_values_in_HSE06_unless_they_name_another_method": ["Some of these results are doubtful; see the notes after them."], "band_gap_eV": {"HSE06": 5.77, "DD-r²SCAN": 6.95, "HISS": 6.62, "r²SCAN": 4.99}, "level_above_valence_band_eV": {"HSE06": 5.54, "DD-r²SCAN": 6.1, "HISS": 6.15, "r²SCAN": 4.89}, "distance_between_the_minima_u½Å": {"HSE06": 1.25, "DD-r²SCAN": 1.19, "HISS": 1.11, "r²SCAN": 1.31}, "longest_move_of_an_atom_Å": {"HSE06": 0.12, "DD-r²SCAN": 0.11, "HISS": 0.1, "r²SCAN": 0.12}, "part_of_each_relaxation_energy_from_ions_beyond_the_cell_eV": 0.21, "states": [{"charge": -2, "net_spin_μB": 1, "structure_in_HSE06": "One Ti lies 0.39 Å from a 4-fold site of Si, with 3 N at 2.01 to 2.02 Å and 2 Si at 2.57 Å. A 3-fold site of N is empty, 1.35 Å from the Ti.", "relaxation_energy_eV": {"HSE06": 0.68, "DD-r²SCAN": 0.7, "HISS": 0.69, "r²SCAN": 0.69}, "phonon_energy_meV": {"HSE06": 50, "DD-r²SCAN": 54, "HISS": 57, "r²SCAN": 49}, "Huang_Rhys_factor": {"HSE06": 11.0, "DD-r²SCAN": 11.0, "HISS": 10.0, "r²SCAN": 12.0}}, {"charge": -3, "net_spin_μB": 2, "structure_in_HSE06": "One Ti lies 0.47 Å from a 4-fold site of Si, with 3 N at 2.02 to 2.11 Å and 2 Si at 2.48 Å. A 3-fold site of N is empty, 1.27 Å from the Ti.", "relaxation_energy_eV": {"HSE06": 0.63, "DD-r²SCAN": 0.66, "HISS": 0.65, "r²SCAN": 0.63}, "phonon_energy_meV": {"HSE06": 49, "DD-r²SCAN": 52, "HISS": 55, "r²SCAN": 47}, "Huang_Rhys_factor": {"HSE06": 10.0, "DD-r²SCAN": 10.0, "HISS": 9.6, "r²SCAN": 11.0}}], "electron_capture": {"reaction": "Ti_Si–v_N(-2) + e⁻ → Ti_Si–v_N(-3)", "centre": "repulsive", "energy_released_eV": {"HSE06": 0.23, "DD-r²SCAN": 0.85, "HISS": 0.48, "r²SCAN": 0.1}, "barrier_on_the_curves_eV": {"HSE06": 0.07, "DD-r²SCAN": 0.02, "HISS": 0.01}, "Marcus's_barrier_eV": {"HSE06": 0.07, "DD-r²SCAN": 0.01, "HISS": 0.01, "r²SCAN": 0.12}, "emitted_light_eV": {"DD-r²SCAN": 0.19}, "absorbed_light_that_frees_the_carrier_eV": {"HSE06": 0.91, "DD-r²SCAN": 1.54, "HISS": 1.16, "r²SCAN": 0.78}, "doubts_on_the_cross_section": "A point charge overstates the repulsion of so heavy or weakly screened a carrier.", "direct_multiphonon_cross_section_at_300_K_cm²": {"HSE06": 2.6e-21, "DD-r²SCAN": 1.7e-20, "HISS": 1.3e-20, "r²SCAN": 3.5e-22}, "its_range_among_the_hybrids_in_decades": 0.8, "in_HSE06": {"coupling_eV_per_u½Å": 0.026, "coupling_taken_at": "Ti_Si–v_N(-3)", "Sommerfeld_factor_at_300_K": 1.1e-05, "coefficient_at_300_K_cm³_per_s": 3.6e-14, "cross_section_cm²": {"150 K": 6.9e-23, "450 K": 1.5e-20}, "its_activation_energy_near_300_K_eV": 0.12}}, "hole_capture": {"reaction": "Ti_Si–v_N(-3) + h⁺ → Ti_Si–v_N(-2)", "centre": "attractive", "energy_released_eV": {"HSE06": 5.54, "DD-r²SCAN": 6.1, "HISS": 6.15, "r²SCAN": 4.89}, "barrier_rests_on_an_extended_curve_in": "HSE06, DD-r²SCAN and r²SCAN", "barrier_on_the_curves_eV": {"HSE06": "over 2.5", "DD-r²SCAN": "over 2.5", "HISS": "over 2.5", "r²SCAN": "over 2.5"}, "Marcus's_barrier_eV": {"HSE06": "over 2.5", "DD-r²SCAN": "over 2.5", "HISS": "over 2.5", "r²SCAN": "over 2.5"}, "emitted_light_eV": {"HSE06": 4.86, "DD-r²SCAN": 5.41, "HISS": 5.46, "r²SCAN": 4.2}, "its_width_at_0_K_eV": {"HSE06": 0.53, "DD-r²SCAN": 0.55, "HISS": 0.55, "r²SCAN": 0.53}, "absorbed_light_that_frees_the_carrier_eV": {"DD-r²SCAN": 6.76}, "doubts_on_the_cross_section": "In HSE06 the capture releases over three times its relaxation energy, where one vibration gives far too little, and other routes usually take over. An attractive centre often captures much faster through its hydrogen-like states.", "direct_multiphonon_cross_section_at_300_K_cm²": {"HSE06": "under 1e-24", "DD-r²SCAN": "under 1e-24", "HISS": "under 1e-24", "r²SCAN": "under 1e-24"}, "in_HSE06": {"coupling_eV_per_u½Å": 0.011, "coupling_taken_at": "Ti_Si–v_N(-2)", "Sommerfeld_factor_at_300_K": 62.0}}, "agreement_between_methods": {"the_level_lies": {"in the gap's upper half": "HSE06, DD-r²SCAN, HISS and r²SCAN"}, "the_lower_barrier_on_the_curves_is": {"the electron's": "HSE06, DD-r²SCAN, HISS and r²SCAN"}, "the_electron's_capture_is": {"not inverted": "HSE06, HISS and r²SCAN", "inverted": "DD-r²SCAN"}, "the_hole's_capture_is": {"inverted": "HSE06, DD-r²SCAN, HISS and r²SCAN"}, "range_of_λ_among_the_hybrids_as_percent_of_its_mean": 3}, "atoms_in_HSE06": {"orbital_that_takes_the_carrier": "By Löwdin's projections at x = 0.5 and one k-point, which can make like atoms differ, it has 64% on Ti1 (mostly d), 5% on Si1 (mostly p) and 5% on Si2 (mostly p), and 1% on the half of the atoms that is furthest from the defect.", "bonds_and_near_distances_that_change_most_Å_from_-2_to_-3": ["N2–Ti1 2.015 → 2.107", "Si1–Ti1 2.571 → 2.480", "Si2–Ti1 2.570 → 2.479", "N3–Ti1 2.015 → 2.106", "Si1–Si2 2.892 → 2.857", "Si3–N4 1.749 → 1.776", "N5–Si4 1.748 → 1.774"], "shortest_distances_between_a_vacancy's_neighbours_Å": ["Si–Ti 2.57 → 2.48 (3.05 in the perfect crystal)", "Si–Ti 2.57 → 2.48 (3.05 in the perfect crystal)", "Si–Si 2.89 → 2.86 (2.91 in the perfect crystal)"], "columns": "atom | place at x = 0, in Å from the defect's middle | move to x = 1, in Å | moments at x = 0 and 1, in μB | Bader charges likewise", "nearest_atoms": ["Ti1 | -0.10 0.67 0.00 | 0.09 -0.07 0.00 | 0.78 1.22 | 1.67 1.47", "Si1 | 0.13 -1.45 -1.45 | 0.01 0.02 0.02 | 0.03 0.12 | 1.86 1.71", "Si2 | 0.13 -1.45 1.45 | 0.00 0.02 -0.02 | 0.03 0.12 | 1.86 1.71", "N1 | 1.60 1.73 0.01 | 0.06 0.01 0.00 | 0.02 0.02 | -2.26 -2.30", "N2 | -0.98 1.48 1.62 | -0.02 0.06 -0.02 | 0.01 0.04 | -2.27 -2.32", "N3 | -0.98 1.48 -1.62 | -0.02 0.06 0.02 | 0.01 0.04 | -2.27 -2.32", "Si3 | -0.10 1.03 -2.97 | -0.01 -0.01 0.06 | 0.01 0.04 | 3.19 3.18", "Si4 | -0.10 1.04 2.97 | -0.01 -0.01 -0.06 | 0.01 0.04 | 3.19 3.18", "N4 | -0.93 1.52 -4.43 | 0.00 -0.01 0.02 | 0.00 0.00 | -2.40 -2.40", "N5 | -0.92 1.51 4.44 | 0.00 0.00 -0.02 | 0.00 0.00 | -2.40 -2.40"]}, "curves_in_HSE06": {"columns": "x | Q in u½Å | the cell's energy in eV above its own minimum, of Ti_Si–v_N(-2) | of Ti_Si–v_N(-3). Brackets mark a point that the curve leaves out, as one charge's electrons are changing their state there or before it, and a dash one that wasn't obtained.", "points": ["-2.36 | -2.95 | 2.593 | –", "-1.72 | -2.15 | 1.396 | (2.690)", "-1.12 | -1.41 | 0.598 | 1.753", "-0.54 | -0.68 | 0.140 | 0.977", "0.00 | 0.00 | 0.000 | 0.428", "0.25 | 0.31 | 0.030 | 0.245", "0.50 | 0.62 | 0.119 | 0.110", "0.75 | 0.94 | 0.267 | 0.028", "1.00 | 1.25 | 0.473 | 0.000", "1.56 | 1.95 | 1.149 | 0.145", "2.14 | 2.68 | 2.136 | 0.604", "2.73 | 3.41 | 3.433 | 1.400", "3.36 | 4.19 | (5.107) | 2.597"]}, "host_crystal": {"primitive_cell_Å": ["0.0000 0.0000 -2.9061", "3.8027 -6.5865 0.0000", "-7.6055 0.0000 0.0000"], "supercell_matrix": [[0, 2, 1], [0, 1, -1], [-4, -1, 0]], "nearest_image_Å": 13.2, "means_over_directions_in_r²SCAN": {"optical_permittivity": 4.02, "static_permittivity": 7.75, "mean_longitudinal_optical_phonon_meV": 130}, "masses_of_one_band_and_valley_in_HSE06": {"electron": {"density_of_states": 0.71, "harmonic_mean": 0.47}, "hole": {"density_of_states": 1.0, "harmonic_mean": 0.96}}}, "notes_on_the_results": {"notes_with_values_in_HSE06_unless_they_name_another_method": ["In the search for starts Ti_Si–v_N(-3) had another spin within 0.1 eV, so its spin is undecided.", "In r²SCAN the search's lowest Ti_Si–v_N(-3) had a net spin of 0 μB, but that method's values here are at HSE06's spin."]}, "run_times": ["HSE06 relaxation and search for lower electronic states in our DFT code, 3 runs (167 atoms): 27 to 30 s each on one H100.", "HSE06 in our DFT code: both charges' relaxations, the points of both curves, and the searches for lower electronic states (167 atoms): 196 s on one H100.", "HSE06 relaxation of the perfect supercell, and band edges in the primitive cell, in our DFT code (168 atoms): 27 s on one H200.", "HSE06 electron–phonon couplings with the band edges in our DFT code (167 atoms): 176 s on one H100.", "DD-r²SCAN in our DFT code: both charges' relaxations, the points of both curves, and the searches for lower electronic states (167 atoms): 301 s on one H100.", "DD-r²SCAN relaxation of the perfect supercell, and band edges in the primitive cell, in our DFT code (168 atoms): 17 s on one H200.", "HISS in our DFT code: both charges' relaxations, the points of both curves, and the searches for lower electronic states (167 atoms): 337 s on one H100.", "HISS relaxation of the perfect supercell, and band edges in the primitive cell, in our DFT code (168 atoms): 37 s on one H200.", "r²SCAN in our DFT code: both charges' relaxations, the points of both curves, and the searches for lower electronic states (167 atoms): 784 s on 32 vCPUs (Intel Xeon 6975P-C).", "r²SCAN relaxation of the perfect supercell, and band edges in the primitive cell, in our DFT code (168 atoms): 12 s on 32 vCPUs (AMD EPYC)."]}